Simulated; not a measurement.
{"formula": "Cu2(AsO4)Cl", "space_group": "P2_1/m", "property": "orbital make-up of the electronic states", "method": {"name": "r²SCAN+U (U = 3 eV on Cu), with Löwdin's projections of the states", "program": "our DFT code", "known_error": "In our tests on eleven compounds of Cr to Ni, VASP's U, which acts on other orbitals than our DFT code's, gave the d states 1 to 9 points more of the valence edge, in one made the lowest empty state another band's, and moved the d states' centre up by up to 0.4 eV and the anion's p down by up to 0.6 in the five where those were compared, while another choice of orbitals often changes a share by 10 to 60% of itself."}, "notes": ["Our DFT code projects the states on free atoms' orbitals, made orthogonal by Löwdin's method, and our own script averages over energy, so counts and shares are approximate.", "A shell's centre is the mean energy of the middle 80% of its filled states, over all its element's atoms, and its marks are the means around their 10% and 90% points. Its count includes its share of the bonds, so a formally empty shell has one too.", "What a shell has below the lowest energy that is counted, as in the 2s bands of N, O and F, is left out, so its count can be short.", "Energies are from the valence-band top, and states are counted down to −12 eV, or −17 for As 4s. A shell may have gaps between its marks, so its centre is a mean and needn't be a level. Weight in a distant band can pull a mark far out, and the centre too.", "The U lowers the filled states of the shell that it acts on and raises the empty ones, so these figures depend on its size.", "The shares of the highest filled and the lowest empty state are means over any states that are degenerate with them. Those within 0.3 eV can differ, since a flatter band nearby can outweigh that state.", "The rest of the states lies in shells that aren't named, such as most elements' outer s, or in no orbital, as between the atoms. Most metals' empty p shells aren't projected on, so their neighbours' counts and shares take in part of that weight.", "The remaining notes are on the crystal's structure and ground state.", "In our tests on ten oxides and oxychlorides of divalent Cu, the gap in r²SCAN with a U missed measured ones by 0.4 eV on average, and was from 1.0 too narrow to 0.4 too wide.", "r²SCAN+U can choose the wrong magnetic order, or give one to a crystal that really has none."], "caution": "The crystal's structure or ground state is in some doubt; see the notes after the results.", "structure": {"cell": {"a": 5.211, "b": 6.719, "c": 6.409, "beta": 93.22}, "sites": [["Cu", "2a", 0, 0, 0], ["Cu", "2e", 0.3827, 0.25, 0.2427], ["As", "2e", 0.5327, 0.25, 0.7576], ["O", "2e", 0.3055, 0.25, 0.9408], ["O", "2e", 0.36, 0.25, 0.5341], ["O", "4f", 0.2721, 0.5468, 0.213], ["Cl", "2e", 0.848, 0.25, 0.2304]], "relaxed_in": "r²SCAN+U (U = 3 eV on Cu)", "starting_structure": "a calculated one from the Materials Project"}, "values": {"filled_shells": {"Cu 3d": {"electrons_per_atom": 9.2, "centre_eV": -3.44, "lower_mark_eV": -5.4, "upper_mark_eV": -1.4}, "As 4s": {"electrons_per_atom": 0.5, "centre_eV": -9.04, "lower_mark_eV": -9.5, "upper_mark_eV": -5.7}, "As 4p": {"electrons_per_atom": 1.2, "centre_eV": -5.01, "lower_mark_eV": -6.6, "upper_mark_eV": -2.0}, "O 2p": {"electrons_per_atom": 5.0, "centre_eV": -2.84, "lower_mark_eV": -6.6, "upper_mark_eV": -0.6}, "Cl 3p": {"electrons_per_atom": 5.5, "centre_eV": -2.39, "lower_mark_eV": -4.7, "upper_mark_eV": -0.5}}, "shares_within_0.3_eV_of_the_valence_band_top_percent": {"O 2p": 53, "Cu 3d": 26, "Cl 3p": 19, "the rest": 2}, "shares_within_0.3_eV_of_the_conduction_band_bottom_percent": {"Cu 3d": 65, "O 2p": 17, "Cl 3p": 11, "As 4p": 1, "the rest": 5}, "shares_of_the_highest_filled_state_percent": {"Cu 3d": 37, "Cl 3p": 31, "O 2p": 30, "the rest": 2}, "shares_of_the_lowest_empty_state_percent": {"Cu 3d": 65, "O 2p": 16, "Cl 3p": 12, "As 4s": 1, "As 4p": 1, "the rest": 6}}, "ground_state": {"method": "r²SCAN+U", "program": "our DFT code", "energy_above_hull_meV_per_atom": 32, "magnetic_order": "antiferromagnetic"}, "notes_on_the_results": {"notes": ["The remaining notes are on the crystal's structure and ground state.", "The electrons with a U may settle in several states, and this is the lowest that a search found in this cell."]}, "run_times": {"this_property": ["Our DFT code, r²SCAN+U single point with density of states (32 atoms, 60 k-points, 495-point k-mesh for the density of states, spin-polarised): 4.8 min on 16 vCPUs (AMD EPYC)."]}}